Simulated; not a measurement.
{"formula": "La5ScMg4", "space_group": "P4/mmm", "property": "Bader charges", "method": {"name": "r²SCAN, with Bader's analysis of the density", "program": "our DFT code", "known_error": "In our tests on over 100 crystals, our DFT code's and VASP's mean charges of an element differed by 0.01 e in the median, and by about 0.3 e at most, in perchlorates, where our DFT code's match a calculation with all the electrons."}, "notes": ["Sites are numbered by element in the order of the structure's list, and are given only where an element's atoms differ by 0.05 e or more.", "A Bader charge is not an oxidation state: in a salt it's usually smaller, and in an alloy it also counts how the atoms share the space.", "Our own script averages the atoms' charges, and gives any maximum of the density on a bond between two like atoms of a non-metal or metalloid to those atoms.", "Electrons between the atoms, as in an electride, count as an atom's unless the density has a maximum there."], "caution": "The crystal's structure or ground state is in some doubt; see the notes after the results.", "structure": {"cell": {"a": 3.951, "c": 20.218}, "sites": [["La", "1a", 0, 0, 0], ["La", "2g", 0, 0, 0.1997], ["La", "2g", 0, 0, 0.3981], ["Sc", "1d", 0.5, 0.5, 0.5], ["Mg", "2h", 0.5, 0.5, 0.0993], ["Mg", "2h", 0.5, 0.5, 0.3004]], "relaxed_in": "r²SCAN", "starting_structure": "a calculated one from the Alexandria database"}, "values": {"mean_charges_e": {"La": 0.58, "Sc": -0.52, "Mg": -0.59}, "charges_of_unlike_sites_e": {"La1": 0.63, "La2": 0.64, "La3": 0.49, "Mg1": -0.63, "Mg2": -0.55}, "mean_basin_volumes_Å3": {"La": 32.9, "Sc": 32.8, "Mg": 29.6}}, "ground_state": {"method": "r²SCAN", "program": "our DFT code", "energy_above_hull_meV_per_atom": 26, "magnetic_order": "ferrimagnetic", "kind_of_order_is_decided_in_this_method": false}, "notes_on_the_results": {"notes": ["The remaining notes are on the crystal's structure and ground state.", "The magnetic order is undecided, since the lowest states are too close to rank with confidence. DFT often gives a metal weak moments that the real one lacks, so this one's may not be real."]}, "run_times": {"this_property": ["Our DFT code, r²SCAN single point with Bader charges (10 atoms, 324 k-points, spin-polarised): 34 s on 16 vCPUs (AMD EPYC)."]}}